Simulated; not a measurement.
{"material": "amorphous Zr₀.₈Dy₀.₂O₁.₉ on InGaAs₂", "family": "amorphous insulators on silicon, germanium and other cubic channels", "design": {"channel": "InGaAs2", "host": "Zr", "guest": "Dy", "share": 0.2, "nitrogen": 0}, "what": "one periodic stack of amorphous Zr₀.₈Dy₀.₂O₁.₉ and InGaAs₂(001), with two interfaces", "formula": "Dy10Ga24In24Zr40As40O107", "method": "A stack is periodic, with two abrupt interfaces on InGaAs₂(001), and has no native oxide, interlayer or hydrogen. No fixed charge is added. Both of the channel's faces end in Ga and In. The insulator has just enough extra anions to take the electrons of the faces' cut bonds. The channel is an unstrained, ordered cell of eight atoms, and not a random alloy. The insulator was melted and quenched between the faces by the learned potential PET-MAD, with every mass set to 25 u, under restraints that keep the channel whole, its back bonds free of anions, the anions apart and the film unpolarised. Then r²SCAN relaxed it for up to about eight steps at one k-point, with the channel's inner planes held, and lined up the two sides by the potentials at their atoms. The insulator's edges are medians over 3 cells of the glass alone, which PET-MAD quenched and r²SCAN relaxed. They are from PBE0 with 1/ε∞ of exact exchange, in one snapshot of PET-MAD's zero-point and 300 K vibrations. The channel's edges are HSE06's at r²SCAN's lattice, with the valence edge raised as spin–orbit coupling raises r²SCAN's. The code is our DFT code, but for the channel's lattice and spin–orbit shift and the glass's ε∞, which are VASP's. VASP is version 6.6.1, in our patched build r9 for the channel, and its unpatched build for the permittivity. Stacks and cells of the glass are tested by their structures, with limits of our own, and those that fail are left out of the means. A stack fails if no chain of bonds leads through its insulator, if it holds a molecule of N₂, or if it partly crystallised. A cell of the glass fails for either of the last two reasons, and also counts as partly crystallised if neighbouring cations' bond-order vectors q₆ overlap by over 0.5 on average. One with a bond between two anions is also run in r²SCAN on 2×2×2 k-points, and fails unless it has a gap of at least 0.5 eV there. Any that fail several tests are counted under only one. The method's own check against measurements was made without these tests.", "check_against_measurements": {"summary": "This method failed its check, against internal photoemission from one group on 12 channels and photoemission from seven groups on silicon. Between channels, a change in the insulator's conduction edge over the channel's valence edge was 0.68 eV off (root mean square), where 0.5 was allowed and predicting no change gives 0.70. A change of insulator was 0.69 eV off for electrons, against 0.64, and 0.87 for holes, against 0.92. Without silica, both were about twice as far off as predicting no change. Against internal photoemission, the conduction edges of insulators other than silica lay 0.5 eV too low on silicon, on average, and 0.5 eV too high on germanium. Barriers for holes were 0.7 eV too high on average, and Al₂O₃'s and HfO₂'s on silicon 0.9 to 2.3 eV too high. Nine of the alloy channels weren't compared, SiGe among them. The channel's gap, which the barrier for electrons subtracts, is unchecked, as are the density, the permittivity and the bonds.", "properties": {}}, "known_limit": "Where our DFT code holds a lanthanide's 4f shell in the core, it uses pslibrary's PAW files with an added f projector. That projector was set by agreement with VASP, so a repeat in VASP isn't wholly independent.", "caveats": ["The potential feels no long-range field, and it sets where the ions near the interface end up, and so the interface's dipole. Melting eight pairs again in r²SCAN moved their mean barriers by up to 0.7 eV, and the standard errors leave that out.", "A stack has a gap if r²SCAN gives it over 0.3 eV at its one k-point. The others are averaged in, and the mean is unsound if they are the majority.", "The learned potential treated Dy as Y. DFT has Dy with its 4f shell in the core, so the edges leave out any 4f levels.", "By our own rule, a cell is partly crystallised if its cations' strongest Bragg peak is over half a perfect crystal's. Glassy ones have 0.15 to 0.4 of it, and some lie between.", "The hybrid's gaps of these glasses can miss those of real films by about 2 eV either way. Silica's is 9.9 eV against a measured 8.9 (Afanas'ev and Stesmans, 2000)."], "this_stack": {"electron_barrier_ev": 2.432, "hole_barrier_ev": 2.264, "r2scan_gap_at_one_k_point_ev": 1.129}, "mean_of_all_stacks": {"electron_barrier_ev": 2.265, "hole_barrier_ev": 2.423, "percent_with_a_gap": 100.0}, "stacks_in_the_mean": "10 of 10", "partly_crystallised": false, "strongest_bragg_peak_of_the_cations": 0.239, "mean_atom_of_the_channel_faces": {"bonds_to_insulator_anions": 2.062, "bonds_to_insulator_cations": 0.125, "bonds_along_the_face": 0.0, "share_with_under_four_bonds": 0.062}, "largest_force_left_ev_angstrom": 0.025, "quench_ps": 13.8, "structure_from_learned_potential": {"lattice_angstrom": [[11.782, 0.0, 0.0], [0.0, 11.782, 0.0], [0.0, 0.0, 32.527]], "sites_fractional": [["Ga", 0.044, 0.0364, 0.4608], ["In", 0.2695, 0.2822, 0.45], ["Ga", 0.9998, 0.5022, 0.4573], ["In", 0.2146, 0.6891, 0.4487], ["Ga", 0.5224, 0.0029, 0.4564], ["In", 0.7307, 0.2357, 0.4573], ["Ga", 0.5249, 0.4906, 0.438], ["In", 0.7285, 0.711, 0.4602], ["As", 0.1105, 0.3797, 0.4083], ["As", 0.3928, 0.1262, 0.4115], ["As", 0.1167, 0.8712, 0.4146], ["As", 0.3931, 0.6267, 0.406], ["As", 0.6326, 0.3574, 0.3987], ["As", 0.8973, 0.1319, 0.415], ["As", 0.6216, 0.8649, 0.4128], ["As", 0.893, 0.6347, 0.4112], ["Ga", 0.9985, 0.2503, 0.3631], ["In", 0.2535, 0.999, 0.3661], ["Ga", 0.0018, 0.7557, 0.3635], ["In", 0.2499, 0.5006, 0.3617], ["Ga", 0.4993, 0.2439, 0.3607], ["In", 0.7576, 0.0027, 0.367], ["Ga", 0.5033, 0.7569, 0.3619], ["In", 0.7612, 0.5074, 0.3627], ["As", 0.1151, 0.125, 0.3169], ["As", 0.385, 0.375, 0.3169], ["As", 0.1151, 0.625, 0.3169], ["As", 0.385, 0.875, 0.3169], ["As", 0.6151, 0.125, 0.3169], ["As", 0.885, 0.375, 0.3169], ["As", 0.6151, 0.625, 0.3169], ["As", 0.885, 0.875, 0.3169], ["Ga", 0.0, 0.0, 0.2717], ["In", 0.25, 0.25, 0.2717], ["Ga", 0.0, 0.5, 0.2717], ["In", 0.25, 0.75, 0.2717], ["Ga", 0.5, 0.0, 0.2717], ["In", 0.75, 0.25, 0.2717], ["Ga", 0.5, 0.5, 0.2717], ["In", 0.75, 0.75, 0.2717], ["As", 0.1151, 0.375, 0.2264], ["As", 0.385, 0.125, 0.2264], ["As", 0.1151, 0.875, 0.2264], ["As", 0.385, 0.625, 0.2264], ["As", 0.6151, 0.375, 0.2264], ["As", 0.885, 0.125, 0.2264], ["As", 0.6151, 0.875, 0.2264], ["As", 0.885, 0.625, 0.2264], ["Ga", 0.0, 0.25, 0.1811], ["In", 0.25, 0.0, 0.1811], ["Ga", 0.0, 0.75, 0.1811], ["In", 0.25, 0.5, 0.1811], ["Ga", 0.5, 0.25, 0.1811], ["In", 0.75, 0.0, 0.1811], ["Ga", 0.5, 0.75, 0.1811], ["In", 0.75, 0.5, 0.1811], ["As", 0.1151, 0.125, 0.1358], ["As", 0.385, 0.375, 0.1358], ["As", 0.1151, 0.625, 0.1358], ["As", 0.385, 0.875, 0.1358], ["As", 0.6151, 0.125, 0.1358], ["As", 0.885, 0.375, 0.1358], ["As", 0.6151, 0.625, 0.1358], ["As", 0.885, 0.875, 0.1358], ["Ga", 0.0006, 0.9953, 0.0878], ["In", 0.2536, 0.2475, 0.0892], ["Ga", 0.0003, 0.5007, 0.0878], ["In", 0.2419, 0.7554, 0.087], ["Ga", 0.4966, 0.0024, 0.0892], ["In", 0.7543, 0.2483, 0.091], ["Ga", 0.4948, 0.5028, 0.0922], ["In", 0.7469, 0.7553, 0.0888], ["As", 0.128, 0.3793, 0.042], ["As", 0.3871, 0.1275, 0.0386], ["As", 0.1048, 0.8701, 0.0362], ["As", 0.372, 0.6095, 0.0426], ["As", 0.6202, 0.3861, 0.0509], ["As", 0.883, 0.1241, 0.0435], ["As", 0.6187, 0.8907, 0.0439], ["As", 0.8711, 0.6224, 0.0408], ["Ga", 0.0041, 0.2552, 0.0017], ["In", 0.2125, 0.0342, 0.9952], ["Ga", 0.9679, 0.7347, 0.9877], ["In", 0.2996, 0.4438, 0.9881], ["Ga", 0.5343, 0.2556, 0.0024], ["In", 0.74, 0.0312, 0.989], ["Ga", 0.4926, 0.7495, 0.0108], ["In", 0.7035, 0.5284, 0.9958], ["O", 0.6133, 0.9355, 0.6958], ["Zr", 0.1146, 0.0705, 0.7076], ["Zr", 0.6099, 0.0869, 0.5416], ["O", 0.7765, 0.4376, 0.5813], ["O", 0.5932, 0.0846, 0.8077], ["O", 0.3603, 0.4527, 0.5718], ["O", 0.2631, 0.3165, 0.514], ["Zr", 0.0184, 0.1214, 0.9111], ["O", 0.1388, 0.5585, 0.4853], ["Zr", 0.2573, 0.0106, 0.6273], ["O", 0.6592, 0.1458, 0.7097], ["O", 0.93, 0.3401, 0.9592], ["O", 0.8926, 0.8565, 0.591], ["Dy", 0.7768, 0.6183, 0.8586], ["Zr", 0.0121, 0.4734, 0.9227], ["O", 0.1873, 0.0523, 0.7659], ["Dy", 0.3624, 0.3274, 0.6327], ["O", 0.0885, 0.154, 0.9687], ["O", 0.0176, 0.9062, 0.8041], ["Zr", 0.1733, 0.1912, 0.8047], ["O", 0.4635, 0.177, 0.5268], ["O", 0.931, 0.128, 0.6995], ["Zr", 0.8971, 0.026, 0.8067], ["Dy", 0.4796, 0.359, 0.5248], ["O", 0.2302, 0.4902, 0.7574], ["Zr", 0.8353, 0.8868, 0.904], ["O", 0.0378, 0.9147, 0.7122], ["Zr", 0.0839, 0.8173, 0.8634], ["Zr", 0.4391, 0.8743, 0.5651], ["O", 0.1202, 0.7077, 0.8137], ["Zr", 0.5832, 0.801, 0.9308], ["O", 0.2709, 0.8349, 0.7551], ["O", 0.4019, 0.5019, 0.9069], ["O", 0.3284, 0.1165, 0.8234], ["O", 0.6178, 0.5261, 0.8844], ["O", 0.1566, 0.5931, 0.5816], ["O", 0.9702, 0.1487, 0.579], ["Zr", 0.3357, 0.9489, 0.7973], ["O", 0.2452, 0.9721, 0.688], ["O", 0.1408, 0.8643, 0.6208], ["O", 0.6787, 0.7915, 0.7535], ["Dy", 0.8931, 0.3449, 0.8244], ["O", 0.5179, 0.2916, 0.7596], ["Dy", 0.9875, 0.7906, 0.6515], ["O", 0.7556, 0.0843, 0.6362], ["O", 0.4242, 0.0588, 0.66], ["O", 0.2992, 0.2728, 0.7573], ["O", 0.6025, 0.2152, 0.5926], ["O", 0.9147, 0.2412, 0.8835], ["O", 0.8325, 0.8729, 0.6783], ["O", 0.7277, 0.2965, 0.794], ["O", 0.9223, 0.7567, 0.8715], ["Zr", 0.5922, 0.2437, 0.8222], ["Zr", 0.4722, 0.5537, 0.6883], ["Zr", 0.673, 0.3181, 0.7248], ["O", 0.5424, 0.9973, 0.5916], ["O", 0.185, 0.4132, 0.9384], ["O", 0.5711, 0.5148, 0.546], ["O", 0.765, 0.3246, 0.667], ["Zr", 0.0622, 0.5136, 0.629], ["O", 0.8047, 0.9916, 0.8528], ["O", 0.8828, 0.4701, 0.8797], ["Zr", 0.8842, 0.0062, 0.5554], ["O", 0.7106, 0.7073, 0.6306], ["Zr", 0.2042, 0.4692, 0.5395], ["O", 0.6248, 0.6642, 0.8206], ["O", 0.3635, 0.425, 0.6944], ["O", 0.8411, 0.3797, 0.7371], ["Zr", 0.7413, 0.7781, 0.5725], ["O", 0.2489, 0.903, 0.8495], ["O", 0.4803, 0.5481, 0.7635], ["O", 0.7696, 0.6746, 0.5243], ["O", 0.9651, 0.3299, 0.634], ["O", 0.369, 0.6226, 0.6405], ["Zr", 0.4758, 0.5999, 0.5857], ["O", 0.2258, 0.3478, 0.8243], ["O", 0.458, 0.7616, 0.8899], ["Zr", 0.0919, 0.2377, 0.6055], ["O", 0.4786, 0.3763, 0.8364], ["Dy", 0.4113, 0.8866, 0.6958], ["O", 0.524, 0.7157, 0.6993], ["O", 0.3491, 0.7144, 0.5621], ["O", 0.4849, 0.871, 0.7969], ["O", 0.8958, 0.8461, 0.9602], ["O", 0.2924, 0.971, 0.5655], ["O", 0.1822, 0.7656, 0.9086], ["O", 0.1091, 0.0997, 0.6445], ["Zr", 0.6034, 0.9582, 0.7669], ["O", 0.2773, 0.2175, 0.6836], ["O", 0.1152, 0.4951, 0.8711], ["O", 0.638, 0.0931, 0.4762], ["O", 0.0862, 0.2485, 0.7278], ["O", 0.1836, 0.3818, 0.6447], ["O", 0.2609, 0.1873, 0.5938], ["O", 0.3166, 0.536, 0.8315], ["Zr", 0.7828, 0.2615, 0.9288], ["Zr", 0.2427, 0.7238, 0.6151], ["Zr", 0.5429, 0.395, 0.9109], ["O", 0.6416, 0.559, 0.4672], ["Zr", 0.1491, 0.5406, 0.8109], ["O", 0.854, 0.1012, 0.9395], ["O", 0.1718, 0.1145, 0.4757], ["O", 0.016, 0.6852, 0.7368], ["Zr", 0.9366, 0.3029, 0.6951], ["O", 0.149, 0.1624, 0.8698], ["O", 0.6543, 0.2699, 0.883], ["Zr", 0.693, 0.7775, 0.6883], ["O", 0.7869, 0.0036, 0.7604], ["O", 0.4402, 0.0262, 0.7443], ["Zr", 0.3248, 0.8593, 0.9126], ["O", 0.6667, 0.3368, 0.5048], ["O", 0.0012, 0.6115, 0.9533], ["O", 0.456, 0.3623, 0.9702], ["O", 0.7808, 0.6274, 0.7091], ["O", 0.1289, 0.655, 0.6562], ["Dy", 0.4759, 0.612, 0.8532], ["O", 0.4309, 0.991, 0.8939], ["O", 0.7134, 0.7589, 0.8956], ["O", 0.2371, 0.0098, 0.9321], ["O", 0.6555, 0.1882, 0.9729], ["O", 0.5639, 0.7504, 0.5718], ["O", 0.0306, 0.4562, 0.699], ["Zr", 0.3197, 0.1115, 0.8867], ["O", 0.6249, 0.478, 0.71], ["Zr", 0.6473, 0.6241, 0.7639], ["O", 0.6908, 0.4066, 0.9484], ["O", 0.3671, 0.8556, 0.6285], ["O", 0.0888, 0.387, 0.5692], ["O", 0.7235, 0.9287, 0.5443], ["O", 0.9189, 0.597, 0.6333], ["Zr", 0.9163, 0.5508, 0.7426], ["O", 0.0047, 0.4657, 0.7906], ["Zr", 0.1004, 0.8186, 0.7588], ["O", 0.553, 0.5125, 0.634], ["Zr", 0.5819, 0.1144, 0.6423], ["Dy", 0.2901, 0.1238, 0.5285], ["O", 0.3746, 0.2687, 0.8987], ["O", 0.9879, 0.1774, 0.8052], ["O", 0.6816, 0.9371, 0.9385], ["Dy", 0.7446, 0.5176, 0.645], ["O", 0.7739, 0.1409, 0.5446], ["O", 0.4794, 0.951, 0.5093], ["Zr", 0.7929, 0.033, 0.6952], ["Zr", 0.4146, 0.1844, 0.7177], ["Dy", 0.7988, 0.255, 0.5989], ["O", 0.0065, 0.9631, 0.8902], ["O", 0.8869, 0.4596, 0.4913], ["Zr", 0.3823, 0.4146, 0.7846], ["O", 0.7981, 0.5616, 0.7898], ["O", 0.6042, 0.675, 0.975], ["O", 0.4246, 0.8283, 0.966], ["O", 0.9679, 0.9822, 0.5055], ["Zr", 0.1988, 0.3731, 0.711], ["Zr", 0.7394, 0.4861, 0.5228], ["O", 0.415, 0.4099, 0.4658], ["O", 0.5094, 0.2605, 0.6713], ["Zr", 0.2755, 0.4104, 0.8831]]}, "structure_after_r2scan": {"lattice_angstrom": [[11.782, 0.0, 0.0], [0.0, 11.782, 0.0], [0.0, 0.0, 32.527]], "sites_fractional": [["Ga", 0.0426, 0.0367, 0.4605], ["In", 0.2665, 0.2817, 0.4512], ["Ga", 0.9965, 0.5023, 0.4578], ["In", 0.2119, 0.6898, 0.4499], ["Ga", 0.5179, 0.0021, 0.4571], ["In", 0.7273, 0.2346, 0.4586], ["Ga", 0.5211, 0.4906, 0.4387], ["In", 0.7256, 0.709, 0.4603], ["As", 0.1081, 0.3788, 0.4089], ["As", 0.3916, 0.1278, 0.4119], ["As", 0.1151, 0.8702, 0.4142], ["As", 0.3902, 0.6285, 0.4068], ["As", 0.6313, 0.3573, 0.3996], ["As", 0.8951, 0.1331, 0.4154], ["As", 0.6189, 0.8635, 0.4131], ["As", 0.892, 0.636, 0.4116], ["Ga", 0.9978, 0.2497, 0.3632], ["In", 0.2534, 0.9988, 0.3665], ["Ga", 0.0016, 0.7547, 0.3631], ["In", 0.249, 0.4997, 0.3625], ["Ga", 0.4991, 0.2444, 0.3609], ["In", 0.7561, 0.0016, 0.3677], ["Ga", 0.5023, 0.756, 0.3619], ["In", 0.7605, 0.5061, 0.3633], ["As", 0.1151, 0.125, 0.3169], ["As", 0.385, 0.375, 0.3169], ["As", 0.1151, 0.625, 0.3169], ["As", 0.385, 0.875, 0.3169], ["As", 0.6151, 0.125, 0.3169], ["As", 0.885, 0.375, 0.3169], ["As", 0.6151, 0.625, 0.3169], ["As", 0.885, 0.875, 0.3169], ["Ga", 0.0, 0.0, 0.2717], ["In", 0.25, 0.25, 0.2717], ["Ga", 0.0, 0.5, 0.2717], ["In", 0.25, 0.75, 0.2717], ["Ga", 0.5, 0.0, 0.2717], ["In", 0.75, 0.25, 0.2717], ["Ga", 0.5, 0.5, 0.2717], ["In", 0.75, 0.75, 0.2717], ["As", 0.1151, 0.375, 0.2264], ["As", 0.385, 0.125, 0.2264], ["As", 0.1151, 0.875, 0.2264], ["As", 0.385, 0.625, 0.2264], ["As", 0.6151, 0.375, 0.2264], ["As", 0.885, 0.125, 0.2264], ["As", 0.6151, 0.875, 0.2264], ["As", 0.885, 0.625, 0.2264], ["Ga", 0.0, 0.25, 0.1811], ["In", 0.25, 0.0, 0.1811], ["Ga", 0.0, 0.75, 0.1811], ["In", 0.25, 0.5, 0.1811], ["Ga", 0.5, 0.25, 0.1811], ["In", 0.75, 0.0, 0.1811], ["Ga", 0.5, 0.75, 0.1811], ["In", 0.75, 0.5, 0.1811], ["As", 0.1151, 0.125, 0.1358], ["As", 0.385, 0.375, 0.1358], ["As", 0.1151, 0.625, 0.1358], ["As", 0.385, 0.875, 0.1358], ["As", 0.6151, 0.125, 0.1358], ["As", 0.885, 0.375, 0.1358], ["As", 0.6151, 0.625, 0.1358], ["As", 0.885, 0.875, 0.1358], ["Ga", 0.9992, 0.9968, 0.0875], ["In", 0.2515, 0.2499, 0.0886], ["Ga", 0.9995, 0.5012, 0.0877], ["In", 0.2416, 0.7554, 0.0866], ["Ga", 0.4949, 0.0041, 0.0892], ["In", 0.7547, 0.2477, 0.091], ["Ga", 0.4935, 0.5037, 0.0918], ["In", 0.7471, 0.755, 0.0889], ["As", 0.1249, 0.3819, 0.041], ["As", 0.3837, 0.1274, 0.0385], ["As", 0.1019, 0.8697, 0.0364], ["As", 0.3696, 0.6092, 0.0421], ["As", 0.6179, 0.3836, 0.0515], ["As", 0.8804, 0.1231, 0.0429], ["As", 0.6178, 0.8912, 0.0447], ["As", 0.87, 0.6196, 0.0413], ["Ga", 0.9994, 0.2563, 0.0007], ["In", 0.2063, 0.0361, 0.9957], ["Ga", 0.966, 0.7339, 0.988], ["In", 0.2947, 0.4453, 0.9861], ["Ga", 0.5301, 0.2557, 0.0022], ["In", 0.7357, 0.0279, 0.9887], ["Ga", 0.4911, 0.7514, 0.0118], ["In", 0.7018, 0.5241, 0.9969], ["O", 0.6105, 0.9343, 0.6973], ["Zr", 0.1069, 0.0644, 0.7082], ["Zr", 0.6062, 0.087, 0.5419], ["O", 0.7709, 0.4369, 0.5822], ["O", 0.5879, 0.0849, 0.8082], ["O", 0.3562, 0.4541, 0.5727], ["O", 0.261, 0.3157, 0.5153], ["Zr", 0.0076, 0.1252, 0.911], ["O", 0.1358, 0.5571, 0.4861], ["Zr", 0.2541, 0.0108, 0.6283], ["O", 0.651, 0.1481, 0.71], ["O", 0.9262, 0.3369, 0.9573], ["O", 0.8884, 0.8567, 0.5908], ["Dy", 0.7722, 0.6151, 0.8579], ["Zr", 0.0066, 0.4744, 0.9215], ["O", 0.1777, 0.0508, 0.7666], ["Dy", 0.3567, 0.3288, 0.6326], ["O", 0.0826, 0.1528, 0.9683], ["O", 0.0119, 0.9048, 0.8052], ["Zr", 0.1652, 0.1936, 0.8038], ["O", 0.4604, 0.1767, 0.5269], ["O", 0.9253, 0.123, 0.7008], ["Zr", 0.8926, 0.0248, 0.8067], ["Dy", 0.475, 0.3593, 0.5256], ["O", 0.2235, 0.4894, 0.7564], ["Zr", 0.8342, 0.884, 0.9047], ["O", 0.0365, 0.9041, 0.7126], ["Zr", 0.0846, 0.8198, 0.8659], ["Zr", 0.4346, 0.874, 0.566], ["O", 0.1273, 0.7131, 0.8174], ["Zr", 0.5861, 0.7889, 0.9315], ["O", 0.2692, 0.8373, 0.7565], ["O", 0.3929, 0.5051, 0.9071], ["O", 0.3204, 0.1218, 0.8229], ["O", 0.6104, 0.5317, 0.8865], ["O", 0.1534, 0.5922, 0.5824], ["O", 0.9665, 0.1458, 0.5792], ["Zr", 0.3332, 0.9527, 0.7986], ["O", 0.2415, 0.9722, 0.6889], ["O", 0.1379, 0.8643, 0.6214], ["O", 0.6783, 0.7907, 0.7544], ["Dy", 0.8824, 0.3427, 0.8231], ["O", 0.5101, 0.2918, 0.7596], ["Dy", 0.9816, 0.792, 0.649], ["O", 0.7497, 0.087, 0.6369], ["O", 0.4222, 0.0569, 0.6619], ["O", 0.2923, 0.2719, 0.7567], ["O", 0.5995, 0.2159, 0.5921], ["O", 0.8988, 0.2377, 0.8822], ["O", 0.8289, 0.8748, 0.6786], ["O", 0.7149, 0.2973, 0.7948], ["O", 0.9238, 0.755, 0.8732], ["Zr", 0.5792, 0.2441, 0.8228], ["Zr", 0.4678, 0.5527, 0.6896], ["Zr", 0.6685, 0.3178, 0.7265], ["O", 0.5367, 0.9988, 0.5921], ["O", 0.1784, 0.4141, 0.9375], ["O", 0.5673, 0.5152, 0.5471], ["O", 0.7622, 0.3261, 0.6683], ["Zr", 0.0566, 0.5131, 0.629], ["O", 0.8039, 0.9874, 0.8536], ["O", 0.8758, 0.4675, 0.8794], ["Zr", 0.8806, 0.006, 0.5546], ["O", 0.7078, 0.7075, 0.6313], ["Zr", 0.1995, 0.4684, 0.54], ["O", 0.6186, 0.6593, 0.8201], ["O", 0.3579, 0.4242, 0.6946], ["O", 0.8388, 0.3706, 0.7398], ["Zr", 0.7366, 0.7775, 0.573], ["O", 0.2435, 0.9082, 0.85], ["O", 0.4726, 0.5481, 0.7617], ["O", 0.7646, 0.6743, 0.5249], ["O", 0.9596, 0.3246, 0.6341], ["O", 0.365, 0.6243, 0.6426], ["Zr", 0.4723, 0.5994, 0.5868], ["O", 0.2182, 0.3498, 0.8234], ["O", 0.4593, 0.7615, 0.8901], ["Zr", 0.0876, 0.2358, 0.6058], ["O", 0.4705, 0.3823, 0.8361], ["Dy", 0.4071, 0.886, 0.697], ["O", 0.5246, 0.7131, 0.7012], ["O", 0.3453, 0.7151, 0.5636], ["O", 0.4808, 0.8704, 0.7976], ["O", 0.8914, 0.8458, 0.962], ["O", 0.2881, 0.9707, 0.5665], ["O", 0.1853, 0.7734, 0.9113], ["O", 0.1049, 0.0989, 0.6453], ["Zr", 0.5989, 0.9576, 0.7679], ["O", 0.2745, 0.218, 0.6826], ["O", 0.1087, 0.4995, 0.8701], ["O", 0.6344, 0.0914, 0.4769], ["O", 0.0817, 0.2451, 0.7275], ["O", 0.1776, 0.3815, 0.6451], ["O", 0.2576, 0.1866, 0.5943], ["O", 0.3083, 0.5377, 0.8303], ["Zr", 0.7723, 0.2602, 0.9283], ["Zr", 0.239, 0.7226, 0.6164], ["Zr", 0.5344, 0.3981, 0.9111], ["O", 0.6374, 0.5589, 0.4683], ["Zr", 0.1407, 0.5452, 0.809], ["O", 0.8465, 0.101, 0.9403], ["O", 0.1693, 0.1151, 0.4762], ["O", 0.0244, 0.6691, 0.7465], ["Zr", 0.9309, 0.2986, 0.6956], ["O", 0.14, 0.1648, 0.87], ["O", 0.6416, 0.2711, 0.8832], ["Zr", 0.692, 0.7771, 0.6892], ["O", 0.7803, 0.0041, 0.7609], ["O", 0.4355, 0.027, 0.7453], ["Zr", 0.3298, 0.8646, 0.9125], ["O", 0.6619, 0.3364, 0.5057], ["O", 0.9948, 0.6098, 0.9537], ["O", 0.4516, 0.3636, 0.9704], ["O", 0.7822, 0.628, 0.7093], ["O", 0.1213, 0.6554, 0.6567], ["Dy", 0.4685, 0.6126, 0.8527], ["O", 0.4246, 0.9967, 0.8882], ["O", 0.7154, 0.7548, 0.8953], ["O", 0.2461, 0.0133, 0.9345], ["O", 0.6494, 0.1855, 0.9731], ["O", 0.5596, 0.7508, 0.5731], ["O", 0.0218, 0.4535, 0.6989], ["Zr", 0.3115, 0.1164, 0.8866], ["O", 0.6235, 0.4779, 0.711], ["Zr", 0.6414, 0.6238, 0.7632], ["O", 0.6843, 0.4044, 0.9489], ["O", 0.3634, 0.8561, 0.6298], ["O", 0.0842, 0.3862, 0.5699], ["O", 0.7181, 0.9288, 0.5451], ["O", 0.9136, 0.5968, 0.6322], ["Zr", 0.9122, 0.5453, 0.7435], ["O", 0.9981, 0.4615, 0.7919], ["Zr", 0.0993, 0.8164, 0.7614], ["O", 0.5489, 0.5123, 0.6349], ["Zr", 0.576, 0.1166, 0.6419], ["Dy", 0.2882, 0.1219, 0.5289], ["O", 0.3681, 0.2729, 0.8981], ["O", 0.9804, 0.1777, 0.8051], ["O", 0.6787, 0.9289, 0.9392], ["Dy", 0.7402, 0.5162, 0.6455], ["O", 0.7708, 0.1413, 0.5441], ["O", 0.4735, 0.95, 0.5098], ["Zr", 0.7841, 0.0331, 0.6958], ["Zr", 0.4103, 0.184, 0.7173], ["Dy", 0.7948, 0.2545, 0.599], ["O", 0.0046, 0.9643, 0.8931], ["O", 0.8837, 0.4603, 0.4921], ["Zr", 0.374, 0.4159, 0.7836], ["O", 0.7906, 0.5559, 0.7895], ["O", 0.6035, 0.6702, 0.9778], ["O", 0.4295, 0.8304, 0.966], ["O", 0.9654, 0.9818, 0.5049], ["Zr", 0.1929, 0.3706, 0.7106], ["Zr", 0.7354, 0.4858, 0.5234], ["O", 0.4123, 0.4094, 0.4667], ["O", 0.5025, 0.2613, 0.6702], ["Zr", 0.2673, 0.4145, 0.8815]]}, "definitions": "The barrier for holes is the channel's valence edge less the insulator's, and that for electrons is the insulator's conduction edge less the channel's. By our own rule, the glass's valence edge passes over one filled level for every 20 anions, which in oxides usually puts it 0.2 to 0.7 eV under the highest, and with nitrogen can put it further. Its conduction edge passes over up to as many empty levels that are spread over fewer than ten atoms.", "run_times": ["r²SCAN and HSE06 on the channel's crystal in our DFT code (8 atoms): 279 s on 16 vCPUs (AMD EPYC).", "melt, quench and vibrations of the glass with PET-MAD, 6 runs (87 atoms): 857 to 2,019 s each on 4 vCPUs (AMD EPYC, Intel Xeon).", "r²SCAN relaxation of the glass in our DFT code, 6 runs (87 atoms): 115 to 360 s each on 16 vCPUs (AMD EPYC, Intel Xeon).", "levels of the glass in our DFT code, once with HSE06 and twice with dielectric-dependent PBE0, 6 runs (87 atoms): 137 to 393 s each on 16 vCPUs (AMD EPYC, Intel Xeon).", "melt and quench of the insulator on the channel with PET-MAD, 10 runs (245 atoms): 745 to 2,674 s each on 16 vCPUs (AMD EPYC, Intel Xeon).", "r²SCAN relaxation of the stack in our DFT code, 10 runs (245 atoms): 249 to 800 s each on 16 vCPUs (AMD EPYC, Intel Xeon)."]}